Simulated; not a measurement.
{"formula": "NaCd4As3", "space_group": "R-3m", "property": "orbital make-up of the electronic states", "method": {"name": "r²SCAN, with Löwdin's projections of the states", "program": "our DFT code", "known_error": "In our tests on 61 crystals, our DFT code and VASP agreed within 0.05 eV on a centre and 1 point on a share nine times in ten, but another choice of orbitals often changes a share by 10 to 60% of itself, and typically moves a centre by 0.1 eV, or by 0.3 for an early metal's d and 0.7 for a metal's p."}, "notes": ["Our DFT code projects the states on free atoms' orbitals, made orthogonal by Löwdin's method, and our own script averages over energy, so counts and shares are approximate.", "A shell's centre is the mean energy of the middle 80% of its filled states, over all its element's atoms, and its marks are the means around their 10% and 90% points. Its count includes its share of the bonds, so a formally empty shell has one too.", "In our tests against measurement (in arXiv:1505.05245 and arXiv:2007.11150), r²SCAN put the d states of Zn and Cd 1.6 to 3.2 eV too high.", "Energies are from the Fermi level, and states are counted down to −17 eV. A shell may have gaps between its marks, so its centre is a mean and needn't be a level. Weight in a distant band can pull a mark far out, and the centre too.", "Densities of states are of both spins, and are converged to about 5%, except beside narrow peaks and in dips. Those at the Fermi level are averaged over about 0.1 eV, so beside a steep edge they take in its tail.", "The rest of the states lies in shells that aren't named, such as most elements' outer s, or in no orbital, as between the atoms. Most metals' empty p shells aren't projected on, so their neighbours' counts and shares take in part of that weight."], "caution": "The crystal's structure or ground state is in some doubt; see the notes after the results.", "structure": {"cell": {"a": 4.474, "c": 34.004}, "sites": [["Na", "3a", 0, 0, 0], ["Cd", "6c", 0, 0, 0.2009], ["Cd", "6c", 0, 0, 0.4043], ["As", "3b", 0, 0, 0.5], ["As", "6c", 0, 0, 0.2795]], "relaxed_in": "r²SCAN", "starting_structure": "a measured one from the Crystallography Open Database"}, "values": {"filled_shells": {"Cd 4d": {"electrons_per_atom": 10.0, "centre_eV": -9.01, "lower_mark_eV": -9.4, "upper_mark_eV": -8.5}, "As 4s": {"electrons_per_atom": 1.8, "centre_eV": -10.77, "lower_mark_eV": -11.6, "upper_mark_eV": -6.2}, "As 4p": {"electrons_per_atom": 4.6, "centre_eV": -2.45, "lower_mark_eV": -5.2, "upper_mark_eV": -0.8}}, "states_at_the_fermi_level_per_eV_per_atom": 0.005, "mean_states_per_eV_per_atom_in_ranges_from_the_fermi_level": {"−1.5 to 0 eV": 0.38, "−0.3 to 0 eV": 0.066, "0 to 0.3 eV": 0.002, "0 to 1.5 eV": 0.1}, "shares_at_the_fermi_level_percent": {"As 4p": 91, "Cd 4d": 5, "the rest": 4}, "states_at_the_fermi_level_per_eV_per_atom_of_its_element": {"Cd 4d": 0.0, "As 4s": 0.0, "As 4p": 0.011}}, "ground_state": {"method": "r²SCAN", "program": "our DFT code", "energy_above_hull_meV_per_atom": 0, "magnetic_order": "none"}, "notes_on_the_results": {"notes": ["Within 1.5 eV of the Fermi level the density of states, per eV and atom and averaged over about 0.1 eV, is highest (0.64) at −1.15 eV. Within 1.5 eV of the Fermi level it is lowest (0.002) at +0.15 eV.", "The remaining notes are on the crystal's structure and ground state.", "The ground state's bands, in r²SCAN, touch or overlap only slightly, and that functional can close a real gap."]}, "run_times": {"this_property": ["Our DFT code, r²SCAN single point with density of states (8 atoms, 9×9×9 k-mesh, 17×17×17 k-mesh for the density of states): 31 s on 16 vCPUs (AMD EPYC)."]}}